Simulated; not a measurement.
{"formula": "GaAl3Sb4", "space_group": "P-43m", "property": "point defect", "of": {"defect": "Mg on Al's site"}, "method": {"name": "HSE06 supercell at one k-point, with the atoms held where r²SCAN+rVV10 left them after a search in PBEsol, and corrected for its size", "program": "VASP 6.6.1, with our DFT code for the band gap and the permittivities, and pydefect 0.10.1 for the correction", "known_error": "Only two deep acceptors' levels were checked, which were 0.06 and 0.13 eV deeper than measured."}, "notes": ["Charges from +1 to −1 were calculated, in a supercell of 48 atoms whose images lie 10.6 Å apart. There, at one mean-value k-point, away from Γ, VASP relaxed six defect structures with PBEsol, and then, with r²SCAN+rVV10, the best at each charge that the defect held. A relaxation stops, often at its first step in the second functional, once it is predicted to gain under 4 meV more in the first or 8 meV in the second, and that gain is counted. One that runs out of steps may have up to 50 meV left. The size correction (after Kumagai and Oba) uses a static permittivity of 12.5.", "Only the nearest neighbours are listed, so longer bonds may be left out.", "A shallow level's depth isn't the hybrid's own, since the model takes its mass and permittivity from the study in r²SCAN.", "The remaining notes are on the crystal's structure and ground state.", "Without spin–orbit coupling, a narrow gap in r²SCAN+rVV10 of a compound of Sb, Te, Hg or Tl can be too wide as well as too narrow.", "With spin–orbit coupling a gap in r²SCAN+rVV10 is usually too narrow, so it needn't be nearer the real one than the gap without."], "caution": "Some of these results are doubtful; see the notes after them.", "values": {"host_band_gap_eV": 1.12, "stable_charges": [0, -1], "transition_levels": [{"charges": "0/-1", "above_valence_band_eV": 0.04, "below_conduction_band_eV": 1.08, "kind": "shallow acceptor"}]}, "structure": {"cell": {"a": 6.146}, "sites": [["Ga", "1a", 0, 0, 0], ["Al", "3c", 0, 0.5, 0.5], ["Sb", "4e", 0.2494, 0.2494, 0.2494]], "relaxed_in": "r²SCAN+rVV10", "starting_structure": "an ordered model of a disordered alloy, made by putting other elements into a structure from the Materials Project or the Crystallography Open Database and relaxing it with the learned potential PET-OMat"}, "ground_state": {"method": "r²SCAN+rVV10", "program": "our DFT code", "energy_above_hull_meV_per_atom": 2, "magnetic_order": "none"}, "notes_on_the_results": {"notes": ["VASP then ran HSE06 on two of the defect's structures and on the perfect cell, with the atoms held. Those are the states that were stable in r²SCAN or might become so, and the hybrid hasn't tested any other charge. The valence-band top is the perfect cell's highest level, moved by r²SCAN's step from its k-point to the true top, and the gap of 1.1 eV is HSE06's by our DFT code. These values leave out spin–orbit coupling, which narrows the ground state's gap by 0.21 eV.", "As the Fermi level rises through the gap, the defect's charge goes from 0 to −1. (0/−1) is shallow: no deeper state of its hole was found, and a hydrogen-like model with a calculated band mass of 0.48 free-electron masses binds it by roughly 0.042 eV. No positive state was found to be stable in the gap.", "Counting from the valence-band top, the study from r²SCAN+rVV10's energies, in the same gap, has (0/−1) shallow, about 0.042 eV from the valence-band top by a hydrogen-like model.", "At a charge of −1, it has 4 Sb at 2.74 Å, where Al had 4 Sb at 2.66 Å.", "In HSE06 some of the charge is in a band at a charge of 0, so that state is left out.", "These further numbers aren't settled. A state at a charge of 0 isn't counted, since some of the charge is in a band. If it is counted, then by HSE06's own states, at 0 and −1, (0/−1) lies 0.21 eV inside the valence band. The energy of so spread a hole depends on the cell. At its one k-point, the perfect crystal's highest filled level lies 0.60 eV below the valence-band top, and the hole gains up to 0.09 eV by exchange with itself."]}, "run_times": {"this_property": ["Our DFT code, r²SCAN single point, 2 runs (8 atoms): 5 s (54 k-points) and 8 s (256 k-points) on 4 vCPUs (AMD EPYC).", "Our DFT code, r²SCAN single point with band energies, 3 runs (8 atoms, 5×5×5 k-mesh): from 6 s (bands at 4 k-points) to 11 s (bands at 36 k-points) on 4 vCPUs (AMD EPYC), summing to 23 s.", "Our DFT code, HSE06 single point (8 atoms, 54 k-points): 17 s on 16 vCPUs (AMD EPYC).", "Our DFT code, r²SCAN DFPT Γ-point phonons, permittivity and Born charges with their ground state (8 atoms, 5×5×5 k-mesh, 7×7×7 k-mesh for the density and further k-points of its own for the field's response): 27 s on 16 vCPUs (AMD EPYC).", "pydefect, finite-size charge corrections, 6 runs: 2 to 3 s each on 4 vCPUs (AMD EPYC), summing to 16 s.", "Its runs, timed or not, include those on the perfect crystal, and the semilocal search for the defect's structures."]}}